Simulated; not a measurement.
{"formula": "C10H14O2", "space_group": "P2_1/c", "property": "relaxed structure and formation energy", "method": {"name": "r²SCAN+rVV10", "program": "dft", "known_error": "On molecular and organic crystals with hydrogen in our tests, none with a Hubbard U, it put 14 formation energies 0.1 eV per atom below their measured enthalpies, and made volumes 5% too small, on average. Its competing phases and elements may have used any of our builds. Put on one zero, their energies agreed within 0.13 meV per atom in nine of ten, but about one magnetic run in fifty ended in another state."}, "notes": ["The hull is built from a list of measured and predicted phases of these elements, in the same method. Most of those were relaxed by a learned potential and then loosely by DFT, which in a few left the potential's cell as it was.", "The formation energy leaves out zero-point energy, which matters with so much hydrogen.", "The cohesive energy is relative to free atoms, and not to free molecules.", "An organic compound can lie far above the hull and still keep, since its bonds change only over high barriers.", "The groups are judged by their atoms' distances, and leave out bonds to metals.", "A label such as C1 counts that element's sites, in the structure's order.", "The formation energy is relative to graphite, H₂ molecules and O₂ molecules.", "Our list of phases has no other structure of this formula, so none was compared.", "In a crystal of molecules, the gap in r²SCAN+rVV10 was typically 35 to 45% narrower than by G₀W₀ in our tests."], "structure": {"cell": {"a": 6.361, "b": 8.733, "c": 9.098, "beta": 121.42}, "sites": [["C", "4e", 0.0372, 0.2456, 0.2581], ["C", "4e", 0.314, 0.582, 0.3632], ["C", "4e", 0.3445, 0.5919, 0.5261], ["C", "4e", 0.4294, 0.0239, 0.6584], ["C", "4e", 0.4694, 0.0103, 0.8352], ["H", "4e", 0.0549, 0.6582, 0.8297], ["H", "4e", 0.1311, 0.1761, 0.2092], ["H", "4e", 0.1711, 0.2111, 0.8855], ["H", "4e", 0.2264, 0.6645, 0.5491], ["H", "4e", 0.2398, 0.0578, 0.5645], ["H", "4e", 0.4585, 0.5858, 0.1137], ["H", "4e", 0.4456, 0.6082, 0.8434], ["O", "4e", 0.132, 0.656, 0.2209]], "relaxed_in": "r²SCAN+rVV10", "before_relaxation": {"source": "a measured one from the Crystallography Open Database", "space_group": "P2_1/c", "cell": {"a": 6.494, "b": 8.921, "c": 9.231, "beta": 121.7}, "sites": [["C", "4e", 0.0262, 0.245, 0.2554], ["C", "4e", 0.3177, 0.5817, 0.3652], ["C", "4e", 0.3512, 0.5923, 0.5269], ["C", "4e", 0.4252, 0.0252, 0.6605], ["C", "4e", 0.4667, 0.011, 0.8363], ["H", "4e", 0.062, 0.6742, 0.8261], ["H", "4e", 0.1064, 0.1818, 0.2127], ["H", "4e", 0.1479, 0.2117, 0.8653], ["H", "4e", 0.2486, 0.6557, 0.5443], ["H", "4e", 0.2566, 0.054, 0.5802], ["H", "4e", 0.4584, 0.5711, 0.1258], ["H", "4e", 0.4667, 0.602, 0.8392], ["O", "4e", 0.1392, 0.6565, 0.2237]]}}, "values": {"formation_energy_eV_per_atom": -0.211, "energy_above_hull_meV_per_atom": 160, "cohesive_energy_eV_per_atom": 4.65, "band_gap_eV": 3.57, "gap_is_direct": false, "least_direct_gap_eV": 3.58, "density_g_per_cm3": 1.28, "volume_Å3_per_atom": 8.29, "magnetic_order": "none", "covalent_groups_of_non_metals_per_formula_unit": {"C10H14O2": 1}, "dimensions_of_bonding": 0, "is_polar": false, "nearest_neighbours_Å": {"C–H": 1.08, "C–O": 1.37, "C–C": 1.39}, "neighbours": {"C1": "3 H (1 at 1.09 and 2 at 1.10 Å) and 1 O at 1.42 Å", "C2": "1 O at 1.37 Å and 2 C at 1.39 and 1.40 Å", "C3": "1 H at 1.08 Å and 2 C at 1.39 Å (C–C–C 121°)", "C4": "3 H at 1.09 Å and 1 C at 1.50 Å", "C5": "3 C (1 at 1.39, 1 at 1.40 and 1 at 1.50 Å)", "H1, H2, H3, H4, H5, H6 and H7": "1 C at 1.08 to 1.10 Å", "O": "2 C at 1.37 and 1.42 Å (117° apart)"}, "lowest_mixture_of_other_formulas": [{"formula": "CH4", "space_group": "I-43m", "share_of_atoms": 0.481, "formation_energy_eV_per_atom": -0.258, "structure_is_from": "the Materials Project"}, {"formula": "C", "share_of_atoms": 0.288}, {"formula": "H2O", "space_group": "R-3", "share_of_atoms": 0.231, "formation_energy_eV_per_atom": -1.067, "structure_is_from": "the Materials Project"}], "energy_above_that_mixture_meV_per_atom": 160}, "measured": ["Measured at 123 K: a = 6.494 Å, b = 8.921 Å, c = 9.231 Å and β = 121.70° (Sun et al., Journal of the Chemical Society, Perkin Transactions 2, 2001; COD 7216974). The relaxed volume is 5.2% smaller. In the measured cell, the relaxed fractional coordinates put every atom but H within 0.07 Å of its measured place, and every H within 0.19 Å. A measured place of H is often rough, above all where it was found with X-rays, which hardly see H and put it too near the atom that it is bonded to."], "notes_on_the_results": {"notes": ["DFT reaches this structure both by itself and after a learned potential has taken the relaxation's first steps. No distortion of lower symmetry was looked for, except any that an order of spins or orbitals brings, so the crystal may be unstable against one.", "Its volume ends 5% smaller than in the measured structure from which it began. The calculation leaves out thermal and zero-point expansion.", "The strongest bonds, judged by their lengths, form separate C₁₀H₁₄O₂ groups, and the shortest contact between those is H–H at 2.38 Å. Between atoms other than H it is C–C at 3.25 Å.", "No moments survive from a start with parallel spins.", "The band gap is indirect, from the zone-boundary point k = (0, 0.5, 0.5) to the zone-boundary point k = (0.5, 0, 0). The least direct gap lies at the zone-boundary point k = (0.5, 0, 0). Here k is in the reciprocal axes of the conventional cell."]}, "run_times": {"relaxation_and_ground_state": ["The learned potential PET-MAD, first guess at the structure, which DFT may not use (52 atoms): 31 s on 4 vCPUs (AMD EPYC).", "r²SCAN+rVV10 single point, 2 runs (52 atoms, 24 k-points, spin-polarised): 15 s each on 16 vCPUs (Intel Xeon).", "r²SCAN+rVV10 relaxation, 4 runs (52 atoms): from 12 s (16 k-points, 8 steps) to 39 s (24 k-points, 15 steps) on 16 vCPUs (Intel Xeon), summing to 87 s.", "r²SCAN+rVV10 single point with band energies, 3 runs (52 atoms, 24 k-points): from 11 s (bands at 20 k-points) to 20 s (bands at 77 k-points) on 16 vCPUs (Intel Xeon), summing to 46 s.", "Together these used 46 vCPU-minutes."]}}